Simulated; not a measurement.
{"formula": "RbCaFe2I8", "space_group": "P1", "property": "relaxed structure and formation energy", "method": {"name": "r²SCAN+U+rVV10 (U = 2.5 eV on Fe)", "program": "our DFT code", "known_error": "On oxides and halides with a U in our tests, it missed measured formation enthalpies by 0.03 eV per atom and volumes by 2% on average. Its competing phases and elements may have used any of our builds. Put on one zero, their energies agreed within 0.13 meV per atom in nine of ten, but about one magnetic run in fifty ended in another state."}, "notes": ["A learned potential took the relaxation's first steps, and DFT finished it. No distortion of lower symmetry was looked for, except any that an order of spins or orbitals brings, so the crystal may be unstable against one.", "The values with spin–orbit coupling rest on a further run, with no atom moved and the spins started along c. All the others leave it out. In our tests on six compounds, our DFT code and VASP differed by 0.01 eV per atom on average in the coupling's effect on the formation energy.", "The hull is built from a list of measured and predicted phases of these elements, in the same method. Most of those were relaxed by a learned potential and then loosely by DFT, which in a few left the potential's cell as it was.", "The energies of the metals with a U, and of O₂, F₂ and Cl₂, each have a shift that is fitted to measured formation enthalpies.", "A label such as Fe1 counts that element's sites, in the structure's order.", "The formation energy is relative to bcc Rb, fcc Ca, Fe's fitted energy and solid I₂.", "Our list of phases has no other structure of this formula, so none was compared.", "Its gap is called direct or indirect in the zone of the magnetic cell, which is twice as large as the crystal's primitive cell and folds its bands.", "In our tests on five chlorides and bromides, the gap in r²SCAN with a U was up to 1.5 eV too narrow.", "With spin–orbit coupling a gap in r²SCAN+U+rVV10 is usually too narrow, so it needn't be nearer the real one than the gap without.", "r²SCAN+U+rVV10 can choose the wrong magnetic order, or give one to a crystal that really has none.", "With a U, an order of the d orbitals can distort a crystal far more than it really does."], "caution": "Some of these results are doubtful; see the notes after them.", "values": {"formation_energy_eV_per_atom": -0.898, "energy_above_hull_meV_per_atom": 79, "band_gap_eV": 0.83, "gap_is_direct": false, "least_direct_gap_eV": 0.91, "density_g_per_cm3": 4.23, "volume_Å3_per_atom": 41.01, "magnetic_order": "antiferromagnetic", "kind_of_order_is_decided_in_this_method": true, "net_moment_μB_per_formula_unit": 0.0, "formation_energy_with_spin_orbit_eV_per_atom": -0.884, "band_gap_with_spin_orbit_eV": 0.73, "dimensions_of_bonding": 3, "is_polar": true, "nearest_neighbours_Å": {"Fe–I": 2.52, "Ca–I": 3.03, "Rb–I": 3.94}, "neighbours": {"Rb": "12 I at 3.94 to 4.54 Å [RbI₁₂ cuboctahedron]", "Ca": "6 I at 3.03 to 3.19 Å [CaI₆ octahedron, angles 85 to 93°]", "Fe1": "4 I (1 at 2.52 and 3 at 2.58 Å) [FeI₄ tetrahedron]", "Fe2": "4 I (1 at 2.60, 2 at 2.66 and 1 at 2.67 Å) [FeI₄ tetrahedron, angles 105 to 112°]", "I1, I3, I4 and I7": "1 Fe at 2.58 to 2.67 Å, 1 Ca at 3.03 to 3.19 Å and 1 Rb at 3.94 to 4.38 Å", "I2 and I5": "1 Fe at 2.52 to 2.60 Å and 3 Rb at 4.11 to 4.49 Å", "I6 and I8": "1 Fe at 2.58 Å, 1 Ca at 3.18 Å and 1 Rb at 4.51 to 4.54 Å"}, "lowest_mixture_of_other_formulas": [{"formula": "FeI2", "space_group": "C2/m", "share_of_atoms": 0.5, "formation_energy_eV_per_atom": -0.431, "structure_is_from": "the Materials Project"}, {"formula": "RbCaI3", "space_group": "Pnma", "share_of_atoms": 0.208, "formation_energy_eV_per_atom": -1.82, "structure_is_from": "the Materials Project"}, {"formula": "RbI3", "space_group": "Pnma", "share_of_atoms": 0.167, "formation_energy_eV_per_atom": -0.905, "structure_is_from": "the Materials Project"}, {"formula": "CaI2", "space_group": "P-3m1", "share_of_atoms": 0.125, "formation_energy_eV_per_atom": -1.849, "structure_is_from": "the Materials Project"}], "energy_above_that_mixture_meV_per_atom": 79}, "structure": {"cell": {"a": 7.32, "b": 7.355, "c": 10.516, "alpha": 90.29, "beta": 90.39, "gamma": 119.6}, "sites": [["Rb", "1a", 0, 0, 0], ["Ca", "1a", 0.9852, 0.9823, 0.5415], ["Fe", "1a", 0.3146, 0.6458, 0.279], ["Fe", "1a", 0.6565, 0.3197, 0.7866], ["I", "1a", 0.007, 0.3343, 0.706], ["I", "1a", 0.3134, 0.6429, 0.0393], ["I", "1a", 0.3194, 0.968, 0.7068], ["I", "1a", 0.3236, 0.3161, 0.3535], ["I", "1a", 0.6441, 0.3012, 0.0339], ["I", "1a", 0.6436, 0.9847, 0.3547], ["I", "1a", 0.6454, 0.6583, 0.711], ["I", "1a", 0.9749, 0.6391, 0.3515]], "relaxed_in": "r²SCAN+U+rVV10 (U = 2.5 eV on Fe)", "before_relaxation": {"source": "a calculated one from the Alexandria database", "space_group": "P-3", "cell": {"a": 7.483, "c": 10.858}, "sites": [["Rb", "1a", 0, 0, 0], ["Ca", "1b", 0, 0, 0.5], ["Fe", "2d", "1/3", "2/3", 0.2498], ["I", "2d", "1/3", "2/3", 0.015], ["I", "6g", 0.001, 0.3348, 0.3225]]}}, "notes_on_the_results": {"notes": ["The crystal's relaxation began in space group P-3 with 12 atoms in the primitive cell, and didn't keep that symmetry.", "Through its 6 I, Ca shares corners with 6 Fe. Through its 4 I, each Fe shares corners with 3 Ca. That count leaves out Rb.", "Occupations of the d shells' natural orbitals, out of 1 for each spin, with U = 2.5 eV on Fe: Fe2, majority 1.00 × 5 and minority 0.99, 0.12, 0.11, 0.07, 0.05; Fe1, majority 1.00 × 5 and minority 0.31 × 3, 0.11 × 2.", "The electrons with a U may settle in several states, and this is the lowest that a search found in this cell. The orbitals with a U have less symmetry than the starting structure, and the atoms were free to follow.", "Its band edges weren't searched for again with spin–orbit coupling, so its gap with that may be too wide."]}, "run_times": {"relaxation_and_ground_state": ["The learned potential PET-OMat, first guess at the structure, which DFT may not use (12 atoms): 8 s on 4 vCPUs (AMD EPYC).", "Our DFT code, r²SCAN+U+rVV10 single point (12 atoms, 18 k-points, spin-polarised): 90 s on 4 vCPUs (AMD EPYC).", "Our DFT code, r²SCAN+U+rVV10 search for the lowest filling of the orbitals, 2 runs (12 atoms, spin-polarised, light settings): 7.7 min (8 k-points) and 10 min (9 k-points) on 4 vCPUs.", "Our DFT code, r²SCAN+U+rVV10 search for the lowest filling of the orbitals (24 atoms, 4 k-points, spin-polarised, light settings): 41 s on 16 vCPUs (Intel Xeon).", "Our DFT code, r²SCAN+U+rVV10 single point, 3 runs (12 atoms, 18 k-points, spin-polarised): 23 to 59 s each on 4 vCPUs (AMD EPYC), summing to 2.2 min.", "Our DFT code, r²SCAN+U+rVV10 single point, 26 runs: from 13 s (24 atoms, 6 k-points, spin-polarised, light settings) to 2.5 min (24 atoms, 24 k-points, spin-polarised, light settings) on 16 vCPUs (Intel Xeon), summing to 19 min.", "Our DFT code, r²SCAN+U+rVV10 relaxation, 6 runs (spin-polarised): from 63 s (12 atoms, 80 k-points, 2 steps) to 4.0 min (12 atoms, 48 k-points, 10 steps) on 16 vCPUs (Intel Xeon), summing to 13 min.", "Our DFT code, r²SCAN+U+rVV10 single point with band energies, 3 runs (24 atoms, spin-polarised): from 56 s (12 k-points, bands at 12 k-points) to 7.8 min (40 k-points, bands at 107 k-points) on 16 vCPUs (Intel Xeon), summing to 14 min.", "Our DFT code, r²SCAN+U+rVV10+SOC single point with band energies (24 atoms, 12 k-points, bands at 12 k-points): 2.2 min on 16 vCPUs (Intel Xeon).", "Together these used 15 vCPU-hours."]}}